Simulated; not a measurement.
{"series": "Wet etching by H₂O₂, keeping its O–O bond, with 3 further water molecules: M(OH)₂F–OM(OH)₃", "what_changes": "the element M", "about": "These values are gathered from the members' own records, and the series may have further members that aren't given here. A pair of members is compared in the methods that have both. The methods disagree on it if two put it in opposite orders, each by more than any stated margin, and it's otherwise too close to tell if one is within that margin. Signs are counted likewise. A percentage is null where the mean size is within the margin. Agreement between methods doesn't show that they're right.", "quantities": [{"quantity": "the free-energy barrier at 25 °C, in kJ/mol, as the largest rise from the separate reactants, their complex or an intermediate", "methods_and_checks": ["Each cluster is a free molecule, whose name gives the bond that breaks after a dash, or as atoms 1 and 2 of its SMILES, and one step's rate isn't a film's etch rate. The functionals' values are def2-TZVPD single points by PySCF 2.15.1, in SMD water unless another continuum is named, on B3LYP-D4's structures, which a learned potential proposed, and with B3LYP-D4's vibrations. Any CCSD(T) is Psi4 1.11's DLPNO, with MP2's correction to the basis limit and ωB97M-V's solvation. The separate reactants are the cluster alone, and the etchant with its waters, each at 1 mol/L but for water, which is pure. Every method's barrier is along the path whose top is the lowest found by ωB97M-V, though it may start from a minimum beside that path, and every method's highest free energy is on that same path, which needn't be the lowest by the other methods. These calculations missed their check against measurements. ωB97M-V's barriers are 13 kJ/mol (17%) off on average for molecules in water, and order 49 of 53 clearly different pairs rightly, but its differences are about as far off as the measured ones are large. Against films' etch rates it's 27 kJ/mol (30%) off for Si, Ge and their compounds, and 44 (54%) too low for metals' oxides. It orders only 24 of 35 clear pairs of films rightly, and wrongly makes nitride faster than silica in dilute HF, and Ge slower than Si in H₂O₂.", {"for": ["Sn(OH)₂F–OSn(OH)₃", "Ti(OH)₂F–OTi(OH)₃", "Zr(OH)₂F–OZr(OH)₃", "Hf(OH)₂F–OHf(OH)₃"], "about": "A metal starts with at most four neighbours here, fewer than it has in many solids, and so may react far more easily than its film. Its levels include its uptake of water, which is taken to be fast, so they aren't like for like with a nonmetal's. It can take up only the case's own few waters, which it shares with any second metal, so it may still have too few."}], "members": [{"member": "Si(OH)₂F–OSi(OH)₃", "note": "Associative.", "ωB97M-V": 75.7, "PBE0-D3(BJ)": 77.8, "r²SCAN-D4": 69.8, "LC-ωPBE-D3(BJ)": 82.4, "ωB97M-V in C-PCM": 73.6}, {"member": "Ge(OH)₂F–OGe(OH)₃", "note": "Associative.", "ωB97M-V": 37.1, "PBE0-D3(BJ)": 39.9, "r²SCAN-D4": 27.0, "LC-ωPBE-D3(BJ)": 46.2, "ωB97M-V in C-PCM": 37.7}, {"member": "Sn(OH)₂F–OSn(OH)₃", "note": "Binding first.", "ωB97M-V": 50.4, "PBE0-D3(BJ)": 44.8, "r²SCAN-D4": 49.2, "LC-ωPBE-D3(BJ)": 48.3, "ωB97M-V in C-PCM": 58.6}, {"member": "Ti(OH)₂F–OTi(OH)₃", "note": "Binding first.", "ωB97M-V": 49.3, "PBE0-D3(BJ)": 39.8, "r²SCAN-D4": 42.9, "LC-ωPBE-D3(BJ)": 42.7}, {"member": "Zr(OH)₂F–OZr(OH)₃", "note": "Binding first.", "ωB97M-V": 57.2, "PBE0-D3(BJ)": 46.6, "r²SCAN-D4": 47.8, "LC-ωPBE-D3(BJ)": 55.8, "ωB97M-V in C-PCM": 61.6}, {"member": "Hf(OH)₂F–OHf(OH)₃", "note": "Binding first.", "ωB97M-V": 64.5, "PBE0-D3(BJ)": 56.6, "r²SCAN-D4": 57.4, "LC-ωPBE-D3(BJ)": 65.3, "ωB97M-V in C-PCM": 75.4}]}, {"quantity": "the path's highest free energy above the separate reactants at 25 °C, in kJ/mol", "methods_and_checks": ["Each cluster is a free molecule, whose name gives the bond that breaks after a dash, or as atoms 1 and 2 of its SMILES, and one step's rate isn't a film's etch rate. The functionals' values are def2-TZVPD single points by PySCF 2.15.1, in SMD water unless another continuum is named, on B3LYP-D4's structures, which a learned potential proposed, and with B3LYP-D4's vibrations. Any CCSD(T) is Psi4 1.11's DLPNO, with MP2's correction to the basis limit and ωB97M-V's solvation. The separate reactants are the cluster alone, and the etchant with its waters, each at 1 mol/L but for water, which is pure. Every method's barrier is along the path whose top is the lowest found by ωB97M-V, though it may start from a minimum beside that path, and every method's highest free energy is on that same path, which needn't be the lowest by the other methods. These calculations missed their check against measurements. ωB97M-V's barriers are 13 kJ/mol (17%) off on average for molecules in water, and order 49 of 53 clearly different pairs rightly, but its differences are about as far off as the measured ones are large. Against films' etch rates it's 27 kJ/mol (30%) off for Si, Ge and their compounds, and 44 (54%) too low for metals' oxides. It orders only 24 of 35 clear pairs of films rightly, and wrongly makes nitride faster than silica in dilute HF, and Ge slower than Si in H₂O₂.", {"for": ["Sn(OH)₂F–OSn(OH)₃", "Ti(OH)₂F–OTi(OH)₃", "Zr(OH)₂F–OZr(OH)₃", "Hf(OH)₂F–OHf(OH)₃"], "about": "A metal starts with at most four neighbours here, fewer than it has in many solids, and so may react far more easily than its film. Its levels include its uptake of water, which is taken to be fast, so they aren't like for like with a nonmetal's. It can take up only the case's own few waters, which it shares with any second metal, so it may still have too few."}], "members": [{"member": "Si(OH)₂F–OSi(OH)₃", "ωB97M-V": 75.7, "PBE0-D3(BJ)": 77.8, "r²SCAN-D4": 69.8, "LC-ωPBE-D3(BJ)": 82.4, "ωB97M-V in C-PCM": 73.6}, {"member": "Ge(OH)₂F–OGe(OH)₃", "ωB97M-V": 37.1, "PBE0-D3(BJ)": 39.9, "r²SCAN-D4": 27.0, "LC-ωPBE-D3(BJ)": 46.2, "ωB97M-V in C-PCM": 37.7}, {"member": "Sn(OH)₂F–OSn(OH)₃", "ωB97M-V": -52.1, "PBE0-D3(BJ)": -38.8, "r²SCAN-D4": -70.0, "LC-ωPBE-D3(BJ)": -49.3, "ωB97M-V in C-PCM": -59.1}, {"member": "Ti(OH)₂F–OTi(OH)₃", "ωB97M-V": 0.4, "PBE0-D3(BJ)": 18.5, "r²SCAN-D4": -13.2, "LC-ωPBE-D3(BJ)": 11.6}, {"member": "Zr(OH)₂F–OZr(OH)₃", "ωB97M-V": -56.2, "PBE0-D3(BJ)": -35.6, "r²SCAN-D4": -59.0, "LC-ωPBE-D3(BJ)": -49.1, "ωB97M-V in C-PCM": -91.1}, {"member": "Hf(OH)₂F–OHf(OH)₃", "ωB97M-V": -70.6, "PBE0-D3(BJ)": -46.6, "r²SCAN-D4": -77.5, "LC-ωPBE-D3(BJ)": -62.3, "ωB97M-V in C-PCM": -111.1}]}, {"quantity": "the free energy of the whole reaction with the neutral reagent, between separate molecules with no explicit water at 25 °C, in kJ/mol", "methods_and_checks": ["Each cluster is a free molecule, whose name gives the bond that breaks after a dash, or as atoms 1 and 2 of its SMILES, and one step's rate isn't a film's etch rate. The functionals' values are def2-TZVPD single points by PySCF 2.15.1, in SMD water unless another continuum is named, on B3LYP-D4's structures, which a learned potential proposed, and with B3LYP-D4's vibrations. Any CCSD(T) is Psi4 1.11's DLPNO, with MP2's correction to the basis limit and ωB97M-V's solvation. The separate reactants are the cluster alone, and the etchant with its waters, each at 1 mol/L but for water, which is pure.", "Against eight measured equilibria, ωB97M-V's net reactions are 28 kJ/mol (109%) too favourable for the four in which HF replaces a borate's OH, and 6 (47%) off on average for the rest."], "members": [{"member": "Si(OH)₂F–OSi(OH)₃", "ωB97M-V": 32.0, "PBE0-D3(BJ)": 33.8, "r²SCAN-D4": 29.2, "LC-ωPBE-D3(BJ)": 36.5, "CCSD(T)": 33.0, "ωB97M-V in C-PCM": 32.4}, {"member": "Ge(OH)₂F–OGe(OH)₃", "ωB97M-V": 18.6, "PBE0-D3(BJ)": 19.3, "r²SCAN-D4": 14.7, "LC-ωPBE-D3(BJ)": 21.2, "CCSD(T)": 17.9, "ωB97M-V in C-PCM": 21.1}, {"member": "Sn(OH)₂F–OSn(OH)₃", "ωB97M-V": 17.9, "PBE0-D3(BJ)": 18.0, "r²SCAN-D4": 13.8, "LC-ωPBE-D3(BJ)": 20.2, "CCSD(T)": 22.3, "ωB97M-V in C-PCM": 19.8}, {"member": "Ti(OH)₂F–OTi(OH)₃", "ωB97M-V": 6.6, "PBE0-D3(BJ)": 10.9, "r²SCAN-D4": 0.2, "LC-ωPBE-D3(BJ)": 10.9, "CCSD(T)": 10.7, "ωB97M-V in C-PCM": 2.5}, {"member": "Zr(OH)₂F–OZr(OH)₃", "ωB97M-V": 5.1, "PBE0-D3(BJ)": 9.3, "r²SCAN-D4": 1.4, "LC-ωPBE-D3(BJ)": 8.7, "CCSD(T)": 9.0, "ωB97M-V in C-PCM": 0.1}, {"member": "Hf(OH)₂F–OHf(OH)₃", "ωB97M-V": 3.7, "PBE0-D3(BJ)": 7.7, "r²SCAN-D4": 0.0, "LC-ωPBE-D3(BJ)": 6.9, "CCSD(T)": 5.6, "ωB97M-V in C-PCM": -2.4}], "agreement": {"margin": 4.0, "all methods": {"on_each_member's_sign": {"agree": 3, "disagree": 0, "too_close_to_tell": 3}, "on_each_pair's_order": {"agree": 11, "disagree": 0, "too_close_to_tell": 4}}, "PBE0-D3(BJ) against ωB97M-V": {"on_each_member's_sign": {"agree": 5, "disagree": 0, "too_close_to_tell": 1}, "on_each_pair's_order": {"agree": 11, "disagree": 0, "too_close_to_tell": 4}, "mean_difference": 2.52, "mean_absolute_difference_as_percent_of_the_mean_size": 18.0, "mean_absolute_difference_in_changes_between_members_as_percent_of_their_mean_size": 17.4}, "r²SCAN-D4 against ωB97M-V": {"on_each_member's_sign": {"agree": 3, "disagree": 0, "too_close_to_tell": 3}, "on_each_pair's_order": {"agree": 11, "disagree": 0, "too_close_to_tell": 4}, "mean_difference": -4.1, "mean_absolute_difference_as_percent_of_the_mean_size": 29.3, "mean_absolute_difference_in_changes_between_members_as_percent_of_their_mean_size": 10.0}, "LC-ωPBE-D3(BJ) against ωB97M-V": {"on_each_member's_sign": {"agree": 5, "disagree": 0, "too_close_to_tell": 1}, "on_each_pair's_order": {"agree": 11, "disagree": 0, "too_close_to_tell": 4}, "mean_difference": 3.42, "mean_absolute_difference_as_percent_of_the_mean_size": 24.4, "mean_absolute_difference_in_changes_between_members_as_percent_of_their_mean_size": 8.5}, "CCSD(T) against ωB97M-V": {"on_each_member's_sign": {"agree": 5, "disagree": 0, "too_close_to_tell": 1}, "on_each_pair's_order": {"agree": 11, "disagree": 0, "too_close_to_tell": 4}, "mean_difference": 2.43, "mean_absolute_difference_as_percent_of_the_mean_size": 19.1, "mean_absolute_difference_in_changes_between_members_as_percent_of_their_mean_size": 19.0}, "ωB97M-V in C-PCM against ωB97M-V": {"on_each_member's_sign": {"agree": 3, "disagree": 0, "too_close_to_tell": 3}, "on_each_pair's_order": {"agree": 11, "disagree": 0, "too_close_to_tell": 4}, "mean_difference": -1.73, "mean_absolute_difference_as_percent_of_the_mean_size": 23.8, "mean_absolute_difference_in_changes_between_members_as_percent_of_their_mean_size": 35.3}}}]}